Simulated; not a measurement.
{"formula": "NaSr2IrO6", "space_group": "P2_1/c", "property": "electric field gradients and quadrupole couplings", "method": {"name": "r²SCAN", "program": "dft", "known_error": "These runs use the DFT code's usual PAW data, as the ground state did."}, "notes": ["The gradients are for atoms at rest. Vzz is the tensor's principal value of largest size. A coupling is the size of eQVzz/h, for the isotope's tabulated quadrupole moment Q (Stone, IAEA, INDC(NDS)-0833, 2021). A site's number counts its element's sites in the structure's order.", "Spin–orbit coupling is left out, which can move the gradients at and beside Ir. In our tests it moved some heavy elements' by next to nothing, and Bi's in Bi₂Se₃ by over half.", "The gradients are those of the magnetic state, whose order, uneven filling of the orbitals or slight distortion can give a site a gradient or an asymmetry that the structure's symmetry forbids. Where it makes a site's atoms differ, the largest is given. An NQR line leaves out the hyperfine field of that order, which would split it.", "The gradient at Ir depends on how its open d shell is filled, which spin–orbit coupling, left out here, can change. In our tests on four salts of Fe with nearly degenerate d orbitals, the splittings were mostly 1.6 to 3 times too large.", "The remaining notes are on the crystal's structure and ground state.", "The magnetic orders were compared without spin–orbit coupling, which is strong on Ir, and can change which is lowest.", "r²SCAN can choose the wrong magnetic order, or give one to a crystal that really has none."], "caution": "Some of these results are doubtful; see the notes after them.", "structure": {"cell": {"a": 5.693, "b": 5.858, "c": 9.844, "beta": 125.16}, "sites": [["Na", "2a", 0, 0, 0], ["Sr", "4e", 0.2361, 0.0534, 0.7479], ["Ir", "2d", 0.5, 0, 0.5], ["O", "4e", 0.1883, 0.184, 0.4596], ["O", "4e", 0.2792, 0.7331, 0.4564], ["O", "4e", 0.3508, 0.0223, 0.2725]], "relaxed_in": "r²SCAN", "starting_structure": "a calculated one from the Alexandria database"}, "values": {"sites": {"Na": {"Vzz_1e21_V_per_m2": 0.43, "asymmetry": 0.89, "isotope": "23Na", "quadrupole_coupling_size_MHz": 1.08, "highest_NQR_line_MHz": 0.606}, "Sr": {"Vzz_1e21_V_per_m2": -3.4, "asymmetry": 0.47, "isotope": "87Sr", "quadrupole_coupling_size_MHz": 25.0, "highest_NQR_line_MHz": 4.1}, "Ir": {"Vzz_1e21_V_per_m2": -19.2, "asymmetry": 0.16, "Vzz_axis": "at 58° to its shortest bond (to O)", "isotope": "191Ir", "quadrupole_coupling_size_MHz": 379, "highest_NQR_line_MHz": 191}, "O1": {"Vzz_1e21_V_per_m2": 6.34, "asymmetry": 0.17, "isotope": "17O", "quadrupole_coupling_size_MHz": 3.92, "highest_NQR_line_MHz": 1.17}, "O2": {"Vzz_1e21_V_per_m2": -5.59, "asymmetry": 0.96, "isotope": "17O", "quadrupole_coupling_size_MHz": 3.46, "highest_NQR_line_MHz": 0.923}, "O3": {"Vzz_1e21_V_per_m2": 5.33, "asymmetry": 0.77, "isotope": "17O", "quadrupole_coupling_size_MHz": 3.3, "highest_NQR_line_MHz": 0.907}}}, "ground_state": {"method": "r²SCAN", "program": "dft", "energy_above_hull_meV_per_atom": 0, "magnetic_order": "antiferromagnetic"}, "notes_on_the_results": {"notes": ["By Löwdin's projections in the DFT code, Ir's d orbitals hold 6.44 electrons, and dxy + dx²−y² − (dxz + dyz)/2 − dz² is −0.20, with z along the axis of Vzz. These counts move charge from anions to cations, so they compare only between sites with like neighbours, and to about 0.03 electron. A positive imbalance makes Vzz more positive, but uneven p orbitals, which aren't counted, often outweigh it.", "The gradient at Ir is less sure than the known error says.", "Where the asymmetry is near 1, Vzz's sign and axis say little.", "The remaining notes are on the crystal's structure and ground state.", "Without a U, the gap in r²SCAN of a compound with moments on an open d shell can be several times too narrow.", "We don't give the band gap with spin–orbit coupling, which is in doubt."]}, "run_times": {"this_property": ["r²SCAN single point with electric field gradients (40 atoms, 192 k-points, spin-polarised): 2.8 min on 16 vCPUs (Intel Xeon).", "r²SCAN single point (40 atoms, 192 k-points, spin-polarised): 1.9 min on 16 vCPUs (AMD EPYC).", "Together these used 75 vCPU-minutes."]}}